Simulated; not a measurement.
{"formula": "LiMgMoF6", "space_group": "P-31c", "property": "Bader charges", "method": {"name": "r²SCAN+U (U = 2.7 eV on Mo), with Bader's analysis of the density", "program": "our DFT code", "known_error": "In our tests on over 100 crystals, our DFT code's and VASP's mean charges of an element differed by 0.01 e in the median, and by about 0.3 e at most, in perchlorates, where our DFT code's match a calculation with all the electrons."}, "notes": ["A Bader charge is not an oxidation state: in a salt it's usually smaller, and in an alloy it also counts how the atoms share the space.", "Our own script averages the atoms' charges, and gives any maximum of the density on a bond between two like atoms of a non-metal or metalloid to those atoms.", "The remaining notes are on the crystal's structure and ground state.", "The gap in r²SCAN+U may be too narrow, but a U on Mo or W can also open a gap in a crystal that is really a metal.", "r²SCAN+U can choose the wrong magnetic order, or give one to a crystal that really has none."], "caution": "The crystal's structure or ground state is in some doubt; see the notes after the results.", "values": {"mean_charges_e": {"Li": 0.92, "Mg": 1.8, "Mo": 2.17, "F": -0.82}, "mean_basin_volumes_Å3": {"Li": 2.8, "Mg": 4.6, "Mo": 12.6, "F": 13.4}}, "structure": {"cell": {"a": 5.101, "c": 8.901}, "sites": [["Li", "2c", "1/3", "2/3", 0.25], ["Mg", "2b", 0, 0, 0], ["Mo", "2d", "2/3", "1/3", 0.25], ["F", "12i", 0.0086, 0.3298, 0.127]], "relaxed_in": "r²SCAN+U (U = 2.7 eV on Mo)", "starting_structure": "a calculated one from the Alexandria database"}, "ground_state": {"method": "r²SCAN+U", "program": "our DFT code", "energy_above_hull_meV_per_atom": 20, "magnetic_order": "antiferromagnetic", "kind_of_order_is_decided_in_this_method": false}, "notes_on_the_results": {"notes": ["The remaining notes are on the crystal's structure and ground state.", "The crystal lies 20 meV per atom above another structure of this formula, one from our own calculations in space group P4_2nm.", "The magnetic order is undecided, since the lowest states are too close to rank with confidence.", "The gap depends on the order: in r²SCAN+U and on the same k-points, another state, with a net moment of 3.0 μB per formula unit, has a gap that is 0.09 eV narrower."]}, "run_times": {"this_property": ["Our DFT code, r²SCAN+U single point with Bader charges (36 atoms, 160 k-points, spin-polarised): 2.3 min on 16 vCPUs (Intel Xeon)."]}}